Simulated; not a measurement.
{"material": "amorphous SiO₂/largely crystalline HfO₂ with an oxide layer of 50% Be and 50% Ce", "family": "dipole layers between amorphous silica and largely crystalline hafnia", "design": {"dopant": "Be", "codopant": "Ce", "share": 50}, "added_cations_1e14_per_cm2": {"Be": 3.63, "Ce": 3.63}, "method": "Learned potentials made this structure. NEP89 quenched the two films, and PET-MAD relaxed them, and then, with every mass set to 25 u, melted the middle of the stack at 5000 K, held it at 3200 K for 4.5 ps, cooled it to 1400 K in 9 ps and then to 100 K, and relaxed it. r²SCAN at 500 eV (PAW, Γ point, dipole correction) then relaxed it for up to 12 steps, towards 0.12 eV/Å. Atoms tagged 0 stayed where the potentials put them, and those tagged 2 moved as one body. The undoped stacks' and crystalline oxides' values were calculated beforehand in the DFT code, with the same PAW files. A threshold shift is the vacuum step of a blank, which is the same stack with a layer of HfO₂, less this stack's.", "check_against_measurements": "This method missed its check: for six elements, differences between mean shifts were 0.32 V off, where 0.25 was allowed and predicting no change gives 0.44. That supports a large change's direction, and not its size. The other quantities are unchecked. No measured shift was compared for Be. No measured shift was compared for Ce.", "limits": "There is no silicon channel, gate metal or fixed charge, and the layer was put at the interface by hand. The potentials have no explicit long-range electrostatics. PET-MAD's energies favour large dipoles more than r²SCAN's do, so it probably exaggerates differences between layers. The slab's free faces can set its gap. The melt's height is fixed by an assumed volume for each oxide, which the added thickness mostly repeats.", "note": "This is one small glass. Its step scatters from glass to glass by 0.6 to 1.2 V, depending on the layer, so only the mean of many is a prediction. A state's shares are as the DFT code divides it among the atoms, and another division would give other shares.", "zero_of_the_shifts": "The blank only adds HfO₂ to HfO₂, which should shift nothing, yet its vacuum step lies 0.26 ± 0.05 V from that of the stack with no layer, for an unknown cause. So the zero of these shifts is unsure by about that much, and those from the blank were mostly more negative than the measured ones.", "threshold_shift_of_all_cells_V": {"mean": -0.338, "standard_error": 0.061, "cells": 125, "mean_from_the_stack_with_no_layer": -0.088}, "r2SCAN": {"vacuum_step_hafnia_less_silica_eV": -1.408, "slab_gap_eV": 1.732, "highest_filled_state_shares": {"O": 0.95, "Si": 0.0, "Hf": 0.04, "Ce": 0.0, "Be": 0.0}, "lowest_empty_state_shares": {"O": 0.03, "Si": 0.0, "Hf": 0.0, "Ce": 0.96, "Be": 0.0}, "threshold_shift_V": -0.014, "largest_force_left_eV_per_angstrom": 0.036, "dopants": {"Be": {"effective_coordination_number": 3.14, "oxygen_bond_angstrom": 1.572, "share_of_its_oxygens_on_Si": 0.4, "share_of_its_oxygens_on_Hf": 0.3}, "Ce": {"effective_coordination_number": 5.55, "oxygen_bond_angstrom": 2.235, "share_of_its_oxygens_on_Si": 0.15, "share_of_its_oxygens_on_Hf": 0.7}}, "Si_O_Si_bridges": 44, "oxygens_on_one_Si": 8, "O_O_bonds": 0}, "structure_from_the_learned_potentials": {"cell_angstrom": [10.5, 10.5, 29.0], "elements": "O O Si O O O O O O Si Si O Si Si Si O O O Si O O O Si O O O Si Si O O Si O O O Si O Si O O Si O O O O O Si O Si O Si Si O O Si Si Si O O O O O Si O O O O Si Si O O O O Hf Hf O Hf O O Hf O Hf O O Hf Hf O Hf O Hf O O O O O O Hf O O O O O Hf O Hf O O Hf Hf O O Hf O O O O O O O O O Hf O O O O Hf O O Hf Hf Hf O O Hf O Hf Hf O O O O O Hf O O O Ce O Ce Be O Be O O O Be Be O Ce O O Ce O O", "tags": "10000100011111010100010000011110100100011101110110011100100100010010101011121212111122212122221111112211112121212221212212112212111122222222112211111111111111111111", "positions_angstrom": [[5.482, 4.559, 10.409], [2.27, 1.735, 8.613], [4.449, 5.534, 6.416], [8.019, 7.15, 5.423], [8.524, 3.012, 6.648], [10.452, 4.968, 10.731], [5.318, 6.712, 5.675], [0.569, 9.319, 8.863], [6.514, 10.289, 7.913], [2.86, 0.76, 9.818], [1.614, 6.531, 12.736], [5.85, 8.623, 9.962], [0.705, 1.738, 11.899], [4.936, 1.812, 11.894], [6.81, 8.898, 8.731], [0.06, 0.871, 13.087], [5.598, 1.404, 6.05], [8.337, 9.04, 9.346], [6.651, 0.181, 6.315], [6.735, 7.722, 7.621], [9.37, 0.597, 8.067], [5.248, 1.01, 13.272], [8.494, 4.187, 7.76], [1.124, 5.967, 8.539], [9.398, 8.479, 7.114], [2.342, 7.92, 7.392], [1.857, 1.486, 7.026], [9.5, 3.729, 10.397], [4.246, 1.1, 10.602], [0.452, 5.86, 13.613], [9.522, 0.775, 14.358], [7.057, 4.287, 8.461], [2.802, 5.371, 12.748], [2.818, 5.676, 6.322], [5.484, 4.293, 8.805], [1.485, 3.04, 12.572], [4.62, 2.615, 6.548], [8.17, 0.663, 5.878], [8.886, 5.684, 7.344], [5.905, 8.662, 11.579], [2.211, 7.852, 13.47], [6.622, 7.35, 12.191], [1.88, 10.378, 6.794], [4.401, 8.784, 12.105], [9.996, 2.332, 11.016], [1.29, 5.586, 10.101], [4.791, 5.529, 8.011], [2.714, 3.97, 11.952], [6.844, 9.909, 12.088], [1.972, 9.331, 8.027], [1.638, 6.504, 7.072], [8.098, 4.218, 10.979], [3.203, 7.257, 16.132], [6.599, 4.031, 11.516], [9.27, 1.555, 6.744], [6.573, 7.714, 6.001], [1.49, 6.845, 11.124], [0.367, 1.914, 6.467], [4.869, 4.063, 5.816], [7.958, 0.982, 13.93], [4.868, 2.918, 8.15], [9.285, 6.987, 6.462], [3.149, 9.836, 9.019], [6.504, 4.703, 12.988], [9.59, 3.572, 8.788], [6.321, 9.27, 5.529], [6.615, 0.126, 13.53], [9.541, 9.507, 8.37], [6.377, 2.421, 11.491], [3.066, 2.214, 6.228], [2.428, 4.417, 10.396], [0.346, 6.641, 6.07], [6.554, 1.696, 18.352], [8.338, 4.244, 19.445], [10.135, 5.606, 19.858], [3.117, 0.693, 22.04], [8.161, 0.332, 17.902], [8.367, 9.785, 21.561], [4.895, 9.531, 19.463], [6.616, 7.38, 23.574], [1.356, 9.54, 19.417], [8.204, 5.557, 17.935], [10.15, 3.146, 19.45], [4.986, 8.482, 15.761], [10.116, 5.941, 22.051], [3.113, 4.567, 23.524], [8.37, 3.276, 23.147], [6.603, 8.363, 19.628], [4.868, 8.528, 23.145], [6.604, 5.645, 19.899], [1.368, 7.057, 21.758], [4.865, 1.812, 21.754], [4.867, 7.059, 21.756], [3.115, 9.817, 23.508], [8.156, 2.88, 17.831], [8.366, 9.464, 19.398], [4.869, 2.87, 17.901], [10.031, 5.076, 15.86], [3.997, 3.082, 12.258], [1.541, 5.552, 17.845], [10.115, 7.379, 23.574], [3.117, 5.94, 22.051], [4.874, 0.395, 17.942], [1.378, 4.266, 19.418], [1.575, 2.903, 17.576], [10.147, 0.389, 19.801], [6.616, 5.943, 22.048], [3.18, 1.676, 18.261], [10.121, 2.126, 23.567], [4.923, 8.259, 17.775], [8.367, 8.531, 23.146], [6.588, 3.116, 19.794], [8.372, 4.535, 21.568], [1.371, 1.811, 21.749], [1.362, 9.782, 21.56], [6.584, 0.411, 19.936], [6.619, 9.823, 23.517], [3.154, 8.395, 19.643], [4.872, 9.784, 21.562], [10.122, 4.569, 23.525], [3.141, 6.901, 18.228], [3.117, 2.123, 23.574], [4.832, 5.701, 18.024], [8.282, 8.129, 17.763], [4.862, 4.533, 21.568], [4.866, 3.276, 23.149], [9.717, 9.752, 14.896], [6.617, 4.57, 23.519], [4.86, 4.29, 19.461], [6.627, 6.868, 18.124], [6.708, 6.455, 13.899], [3.079, 3.111, 19.687], [8.365, 7.06, 21.757], [10.119, 0.692, 22.041], [6.617, 2.129, 23.57], [1.367, 8.526, 23.145], [6.617, 0.694, 22.042], [3.119, 7.377, 23.577], [10.116, 9.821, 23.516], [8.368, 1.811, 21.754], [10.127, 8.398, 19.555], [3.101, 0.438, 19.889], [1.37, 3.275, 23.147], [1.367, 4.531, 21.566], [3.452, 9.789, 15.35], [1.559, 0.278, 17.747], [1.195, 4.036, 15.481], [10.106, 1.806, 15.483], [10.054, 6.819, 17.886], [9.272, 8.291, 14.958], [3.085, 5.645, 19.92], [3.743, 7.966, 13.129], [1.471, 8.198, 17.796], [1.727, 0.85, 11.006], [3.041, 4.765, 15.31], [9.946, 6.255, 14.748], [3.594, 6.172, 15.093], [8.58, 7.051, 14.318], [1.623, 9.046, 15.661], [6.316, 9.538, 14.698], [10.485, 7.56, 15.676], [9.996, 1.64, 17.827], [6.347, 6.919, 15.976], [4.612, 7.057, 14.142]]}, "structure_after_r2SCAN": {"cell_angstrom": [10.5, 10.5, 29.0], "elements": "O O Si O O O O O O Si Si O Si Si Si O O O Si O O O Si O O O Si Si O O Si O O O Si O Si O O Si O O O O O Si O Si O Si Si O O Si Si Si O O O O O Si O O O O Si Si O O O O Hf Hf O Hf O O Hf O Hf O O Hf Hf O Hf O Hf O O O O O O Hf O O O O O Hf O Hf O O Hf Hf O O Hf O O O O O O O O O Hf O O O O Hf O O Hf Hf Hf O O Hf O Hf Hf O O O O O Hf O O O Ce O Ce Be O Be O O O Be Be O Ce O O Ce O O", "tags": "10000100011111010100010000011110100100011101110110011100100100010010101011121212111122212122221111112211112121212221212212112212111122222222112211111111111111111111", "positions_angstrom": [[5.464, 4.522, 10.408], [2.27, 1.735, 8.613], [4.449, 5.534, 6.416], [8.019, 7.15, 5.423], [8.524, 3.012, 6.648], [10.43, 4.946, 10.726], [5.318, 6.712, 5.675], [0.569, 9.319, 8.863], [6.514, 10.289, 7.913], [2.84, 0.747, 9.812], [1.502, 6.49, 12.663], [5.792, 8.624, 9.911], [0.652, 1.672, 11.861], [4.887, 1.787, 11.908], [6.81, 8.898, 8.731], [-0.036, 0.759, 12.994], [5.598, 1.404, 6.05], [8.333, 9.041, 9.348], [6.651, 0.181, 6.315], [6.735, 7.722, 7.621], [9.37, 0.597, 8.067], [5.174, 0.963, 13.279], [8.494, 4.187, 7.76], [1.124, 5.967, 8.539], [9.398, 8.479, 7.114], [2.342, 7.92, 7.392], [1.857, 1.486, 7.026], [9.477, 3.709, 10.393], [4.205, 1.094, 10.611], [0.307, 5.818, 13.468], [9.429, 0.667, 14.257], [7.057, 4.287, 8.461], [2.698, 5.336, 12.739], [2.818, 5.676, 6.322], [5.484, 4.293, 8.805], [1.436, 2.955, 12.572], [4.62, 2.615, 6.548], [8.17, 0.663, 5.878], [8.886, 5.684, 7.344], [5.778, 8.609, 11.523], [2.084, 7.808, 13.406], [6.442, 7.255, 12.093], [1.88, 10.378, 6.794], [4.274, 8.783, 12.037], [9.962, 2.302, 10.991], [1.272, 5.541, 10.079], [4.791, 5.529, 8.011], [2.652, 3.918, 11.963], [6.741, 9.814, 12.084], [1.972, 9.331, 8.027], [1.638, 6.504, 7.072], [8.073, 4.17, 10.985], [3.038, 7.04, 15.985], [6.57, 3.961, 11.498], [9.27, 1.555, 6.744], [6.573, 7.714, 6.001], [1.473, 6.825, 11.06], [0.367, 1.914, 6.467], [4.869, 4.063, 5.816], [7.854, 0.873, 13.899], [4.868, 2.918, 8.15], [9.285, 6.987, 6.462], [3.149, 9.836, 9.019], [6.446, 4.593, 12.981], [9.59, 3.572, 8.788], [6.321, 9.27, 5.529], [6.5, 0.022, 13.521], [9.541, 9.507, 8.37], [6.335, 2.358, 11.483], [3.066, 2.214, 6.228], [2.386, 4.355, 10.4], [0.346, 6.641, 6.07], [6.366, 1.29, 18.151], [8.14, 3.839, 19.25], [9.951, 5.192, 19.661], [2.915, 0.257, 21.852], [7.98, -0.064, 17.718], [8.165, 9.349, 21.373], [4.701, 9.131, 19.3], [6.414, 6.944, 23.387], [1.156, 9.127, 19.254], [8.003, 5.167, 17.762], [9.964, 2.744, 19.234], [4.834, 8.331, 15.716], [9.914, 5.505, 21.863], [2.911, 4.131, 23.337], [8.168, 2.84, 22.96], [6.418, 7.956, 19.483], [4.666, 8.092, 22.958], [6.398, 5.221, 19.718], [1.166, 6.621, 21.571], [4.663, 1.376, 21.567], [4.665, 6.623, 21.569], [2.913, 9.381, 23.32], [7.961, 2.481, 17.646], [8.171, 9.065, 19.221], [4.669, 2.454, 17.718], [9.865, 4.939, 15.681], [3.96, 3.067, 12.278], [1.353, 5.149, 17.623], [9.913, 6.943, 23.386], [2.915, 5.504, 21.864], [4.695, -0.049, 17.711], [1.191, 3.864, 19.229], [1.41, 2.524, 17.4], [9.959, -0.012, 19.612], [6.414, 5.507, 21.86], [2.994, 1.281, 18.073], [9.919, 1.69, 23.38], [4.716, 7.849, 17.681], [8.165, 8.095, 22.958], [6.388, 2.699, 19.597], [8.17, 4.099, 21.38], [1.169, 1.375, 21.561], [1.16, 9.347, 21.373], [6.378, 0.007, 19.74], [6.417, 9.387, 23.33], [2.958, 7.982, 19.504], [4.67, 9.348, 21.374], [9.92, 4.133, 23.338], [2.963, 6.52, 18.057], [2.915, 1.687, 23.387], [4.645, 5.3, 17.835], [8.086, 7.751, 17.603], [4.66, 4.097, 21.381], [4.664, 2.84, 22.962], [9.615, 9.658, 14.846], [6.415, 4.134, 23.332], [4.669, 3.881, 19.268], [6.434, 6.483, 17.969], [6.567, 6.367, 13.805], [2.887, 2.692, 19.511], [8.163, 6.624, 21.569], [9.917, 0.256, 21.854], [6.415, 1.693, 23.383], [1.165, 8.091, 22.958], [6.415, 0.258, 21.855], [2.917, 6.941, 23.389], [9.914, 9.385, 23.328], [8.166, 1.375, 21.567], [9.928, 7.997, 19.389], [2.916, 0.028, 19.687], [1.168, 2.84, 22.959], [1.165, 4.096, 21.378], [3.301, 9.607, 15.272], [1.355, -0.122, 17.546], [1.073, 3.855, 15.437], [10.007, 1.717, 15.359], [9.859, 6.444, 17.694], [9.132, 8.196, 14.878], [2.878, 5.23, 19.72], [3.614, 7.957, 13.057], [1.286, 7.802, 17.667], [1.684, 0.802, 10.978], [2.915, 4.592, 15.182], [9.787, 6.14, 14.588], [3.467, 6.011, 14.904], [8.431, 6.992, 14.197], [1.477, 8.813, 15.598], [6.186, 9.434, 14.691], [10.311, 7.414, 15.571], [9.81, 1.245, 17.639], [6.158, 6.705, 15.854], [4.478, 7.005, 14.023]]}, "run_times": ["melt and quench of 2 cells with the learned potential PET-MAD, 64 runs (164 atoms): 2,115 to 5,025 s each on 4 vCPUs (AMD EPYC, Intel Xeon).", "r²SCAN relaxation, 128 runs (164 atoms): 393 to 2,494 s each on 16 vCPUs (AMD EPYC, Intel Xeon).", "HSE06 single point, 4 runs (164 atoms): 397 to 763 s each on 16 vCPUs (AMD EPYC)."]}